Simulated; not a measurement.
{"title": "On bare CaO(100), one Ca atom takes 1 tfac", "sort": "removal by an acid", "process": "A model of a step in thermal atomic layer etching. Materials and reagents are varied systematically, so this pair needn't be a known or workable etch.", "surface": "bare CaO(100). The reacting atom is one of the top Ca atoms, chosen for its low coordination. It starts with 5 O as neighbours.", "notation": "Each energy is that of its equation's right side less the left, so it's negative where energy is released. What isn't in square brackets is a gas. tfac is trifluoroacetylacetonate.", "series": [{"series": "On oxides, a metal atom takes 1 tfac", "what_changes": "the surface", "here": "bare CaO(100)"}, {"series": "On the (100) face of a rock-salt oxide, a metal atom takes 1 tfac", "what_changes": "the compound", "here": "CaO"}, {"series": "On bare CaO(100), one Ca atom takes 1 of an anionic ligand", "what_changes": "the ligand", "here": "tfac"}, {"series": "On bare CaO(100), one Ca atom takes one tfac after another", "what_changes": "their number", "here": 1}], "method": {"slab": "The slab was cut from the crystal, at r²SCAN+rVV10's lattice, as a stoichiometric and nonpolar one whose ending the learned potential PET-MAD chose. Both its sides were relaxed in r²SCAN+rVV10 before its lowest atoms were held. For this record DFT relaxed all but the 24 held atoms of the slab's 96 (Ca₄₈O₄₈), in a periodic cell of 12.19 by 12.19 Å at 67° (1.37 nm²) that is 27.5 Å high.", "dft": "Plane-wave PAW DFT in our DFT code, with a cutoff of 570 eV (around which the plane waves fade out), the Γ point alone, Gaussian smearing of 0.02 eV and a dipole correction. Each gas is one molecule in a box, at the same cutoff. Structures were converged on r²SCAN+rVV10's own forces, to 0.03 eV/Å unless a doubt says otherwise, by our optimiser, in which a learned potential only chooses the next point. Each energy is then a single point with a search for lower electronic states, magnetic ones included. The values in HSE06-D3(BJ), rev-vdW-DF2, RPBE and ωB97M-V are such single points on r²SCAN+rVV10's structures, and not those methods' own minima or saddles. RPBE has no dispersion term, so can put a state that dispersion binds, as it does a large adsorbed molecule, far too high.", "search": "Each changed surface was searched with the potential PET-MAD-S 1.6, learned from r²SCAN without spin, with D3(BJ) added, in 480 relaxations from random starts, short hot dynamics, ligands placed anew, hops of anions and hops of protons. Only forms in which every ligand is whole and bonded to the reacting atom, and no other metal atom has moved by over 1.6 Å, were counted. Those counts include a deeper search, from new starts and with more moves of anions, for the surface with 1 tfac on its Ca atom and 1 H on its O atoms. Molecules' shapes and spins were searched with the learned potential OrbMol-v2. DFT relaxed the lowest one or few of each, and its own lowest is given. A lower form may exist."}, "known_errors": ["This sort missed our check against whether acetylacetone etches oxide powders continuously, a little or not at all, which tests only an order. Over 9 cases, the energy of an atom's whole removal from one flat face in r²SCAN+rVV10 put 7 of 20 like pairs (35%) in the measured order, where the mark was 75% and chance gives 50%. So these energies alone don't tell which oxides an acid etches. No other acid was tested. Split afterwards, 4 of 6 pairs of one valence were right, but only 3 of the other 14. The likely reason is that these energies lack the entropy of the gas that is used up, and so favour a metal that takes more ligands.", "A search with twice the effort and another seed led DFT to a form of one of the changed surfaces over 0.1 eV lower in 11 of 46 repeated cases (by up to 1.33 eV). Those repeats were made without any deeper search. On halides, slabs with 1.5 to 2.1 times the atoms changed 12 cases' energies by 0.076 eV on average (2.1% of their mean size), and by at most 0.22. VASP, on the same structures and where it found the same total moments, changed 26 cases' energies by 0.035 eV on average (1.3% of their mean size), and by at most 0.18. A finer k-mesh changed 24 cases' energies by 0.007 eV on average (0.2% of their mean size), and by at most 0.08.", "With two or more ligands on the atom, one search alone can miss a far lower form. ", "Molecules and crystals passed our check of the changes between like cases, against measured or tabulated enthalpies, which include the vibrations that these energies lack. r²SCAN+rVV10's mean errors, with their shares of the enthalpies' mean size, were 0.17 eV (5%) for 19 sublimations of halides, 0.10 eV (9%) for 13 gaseous dimers and adducts, 0.31 eV (33%) for 9 gas reactions that each exchange two to four F for Cl (half of it from InF₃ alone) and 0.33 eV (35%) for 4 reactions that form gaseous acetylacetonates. In the first two groups its values mostly lie above the enthalpies. On r²SCAN+rVV10's structures the four shares were 4, 8, 50 and 52% in HSE06-D3(BJ); 11, 10, 39 and 46% in rev-vdW-DF2; 43, 42, 41 and 53% in RPBE; 4, 5, 35 and 24% in ωB97M-V.", "Energies are electronic ones, extrapolated to no smearing, with no zero-point, thermal or entropy terms and no spin–orbit coupling. They hold for this slab and coverage, and the slab's size wasn't varied for this case.", "These are differences between minima. No barrier was calculated, nor any decomposition of the ligands, and each gas is the one written molecule, though some would condense or form larger ones."], "values": [{"quantity": "energy to take up the last ligand from its acid", "definition": "[the starting surface] + Htfac → [the surface with 1 tfac on its Ca atom and 1 H on its O atoms]", "eV": {"r²SCAN+rVV10": -2.65, "HSE06-D3(BJ)": -2.7, "rev-vdW-DF2": -2.25, "RPBE": -1.15, "ωB97M-V": -2.7}, "agreement": "The 4 methods with dispersion agree on the sign, and span 0.45 eV, or 17% of r²SCAN+rVV10's value. RPBE, without dispersion, has the same sign as r²SCAN+rVV10."}], "states": {"about": "All of these are r²SCAN+rVV10's, unless a key names another method. An atom's number is its place in the cell, and a bonded neighbour is any atom within about 1.3 times the sum of the covalent radii. A slab's gap and edges are those of the whole thin slab at its k-points, surface states and underside included, so they aren't the material's own. The dipole is the whole cell's, and is positive where its positive end is on top. Numbers differ from state to state. Positions are those of the reacting atom, its ligands and their bonded neighbours, or of the atoms around a vacancy, with the vacuum along +z.", "each": [{"state": "the starting surface", "formula": "Ca₄₈O₄₈", "bonded_neighbours_Å": {"Ca41": "O55 2.35, O77 2.39, O81 2.39, O76 2.39, O79 2.39"}, "bonds_that_tie_it_to_the_surface_Å": {"Ca41": [2.35, 2.39, 2.39, 2.39, 2.39]}, "bader_charges_e": {"Ca41": 1.54}, "gap_eV": {"r²SCAN+rVV10": 3.33, "HSE06-D3(BJ)": 4.01}, "band_edges_from_the_vacuum_eV": {"r²SCAN+rVV10": {"highest_filled": -4.25, "lowest_empty": -0.92}, "HSE06-D3(BJ)": {"highest_filled": -4.85, "lowest_empty": -0.83}}, "dipole_e_Å": 0.01, "positions_Å": "Ca41 8.44 5.63 13.12; O55 8.44 5.63 10.77; O76 10.78 5.16 13.09; O77 8.91 7.97 13.09; O79 7.97 3.28 13.09; O81 6.09 6.09 13.09"}, {"state": "the surface with 1 tfac on its Ca atom and 1 H on its O atoms", "formula": "Ca₄₈C₅H₅O₅₀F₃", "other_starts_relaxed_by_dft_lie_higher_by_eV": [0.01, 0.29, 0.29], "bonded_neighbours_Å": {"Ca41": "O77 2.31, O76 2.40, O81 2.41, O55 2.43, O106 2.51, O79 2.52, H111 2.56", "H111": "O79 0.98, Ca41 2.56"}, "bonds_that_tie_it_to_the_surface_Å": {"Ca41": [2.31, 2.4, 2.41, 2.43, 2.52]}, "ligands'_bonds_to_metal_atoms_Å": ["tfac: O97–Ca43 2.40, F101–Ca39 2.72, F102–Ca47 2.78, O106–Ca41 2.51"], "rise_from_its_starting_place_Å": 0.11, "bader_charges_e": {"Ca41": 1.56, "O97": -1.24, "O106": -1.26, "sum over the ligands": -0.95}, "gap_eV": {"r²SCAN+rVV10": 2.45, "HSE06-D3(BJ)": 3.48}, "band_edges_from_the_vacuum_eV": {"r²SCAN+rVV10": {"highest_filled": -4.82, "lowest_empty": -2.37}, "HSE06-D3(BJ)": {"highest_filled": -5.45, "lowest_empty": -1.97}}, "dipole_e_Å": -0.41, "positions_Å": "Ca39 9.37 10.32 13.15; Ca41 8.45 5.72 13.23; Ca43 7.48 0.83 13.21; Ca46 5.51 3.77 13.13; Ca47 2.81 1.86 13.15; O55 8.43 5.62 10.79; O76 10.78 5.14 13.09; O77 8.90 7.98 13.10; O79 7.99 3.25 13.08; O81 6.08 6.10 13.08; O97 7.20 1.71 15.42; C98 6.13 2.22 15.81; C99 4.99 1.23 16.17; F100 4.90 1.08 17.50; F101 5.19 0.00 15.66; F102 3.76 1.64 15.76; C103 5.82 3.56 16.06; C104 6.71 4.67 15.95; C105 6.25 6.00 16.48; O106 7.83 4.63 15.39; H107 4.84 3.76 16.50; H108 7.08 6.50 16.97; H109 5.40 5.92 17.17; H110 5.95 6.59 15.61; H111 7.96 3.35 14.06"}, {"state": "Htfac", "formula": "C₅H₅O₂F₃", "bonded_neighbours_Å": {"H1": "O11 1.02"}, "bader_charges_e": {"H1": 0.65, "O11": -1.19}}]}, "run_times": ["r²SCAN+rVV10 relaxation in our DFT code, with the learned potential PET-MAD choosing the steps, 5 runs (96 to 111 atoms): 33 to 323 s each on 16 vCPUs (AMD EPYC, Intel Xeon).", "r²SCAN+rVV10 single point in our DFT code, with a search for lower electronic states, 5 runs (96 to 111 atoms): 51 to 139 s each on 16 vCPUs (AMD EPYC, AMD EPYC 9755, Intel Xeon, Intel Xeon 6975P-C).", "search for low forms with the learned potential PET-MAD and D3(BJ), 4 runs (97 to 111 atoms): 1,175 to 1,991 s each on 16 vCPUs (AMD EPYC, Intel Xeon).", "search for low forms with the learned potential PET-MAD and D3(BJ) (96 atoms): 1,881 s on 32 vCPUs (AMD EPYC).", "rev-vdW-DF2 single point in our DFT code, with a search for lower electronic states, 2 runs (96 to 111 atoms): 46 to 60 s each on 16 vCPUs (AMD EPYC).", "RPBE single point in our DFT code, with a search for lower electronic states, 2 runs (96 to 111 atoms): 28 to 47 s each on 16 vCPUs (AMD EPYC).", "HSE06-D3(BJ) single point in our DFT code, with a search for lower electronic states (96 atoms): 23 s on one H200.", "ωB97M-V single point in our DFT code, with a search for lower electronic states (96 atoms): 26 s on one H200.", "HSE06-D3(BJ) single point in our DFT code, with a search for lower electronic states (111 atoms): 17 s on one H100.", "ωB97M-V single point in our DFT code, with a search for lower electronic states (111 atoms): 30 s on one H100.", "search for a molecule's low forms with the learned potential OrbMol-v2 (15 atoms): 101 s on 8 vCPUs (AMD EPYC).", "r²SCAN+rVV10 relaxation of a molecule in our DFT code, with the learned potential OrbMol-v2 choosing the steps (15 atoms): 47 s on 16 vCPUs (AMD EPYC).", "r²SCAN+rVV10 single point of a molecule in our DFT code, with a search for lower electronic states (15 atoms): 43 s on 16 vCPUs (AMD EPYC).", "rev-vdW-DF2 single point of a molecule in our DFT code, with a search for lower electronic states (15 atoms): 20 s on 16 vCPUs (AMD EPYC).", "RPBE single point of a molecule in our DFT code, with a search for lower electronic states (15 atoms): 10 s on 16 vCPUs (AMD EPYC).", "HSE06-D3(BJ) single point of a molecule in our DFT code, with a search for lower electronic states (15 atoms): 19 s on one H200.", "ωB97M-V single point of a molecule in our DFT code, with a search for lower electronic states (15 atoms): 22 s on one H200."]}